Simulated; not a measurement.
{"formula": "Mn2Fe5Al", "space_group": "I4/mmm", "property": "Bader charges", "method": {"name": "r²SCAN, with Bader's analysis of the density", "program": "our DFT code", "known_error": "In our tests on over 100 crystals, our DFT code's and VASP's mean charges of an element differed by 0.01 e in the median, and by about 0.3 e at most, in perchlorates, where our DFT code's match a calculation with all the electrons."}, "notes": ["Sites are numbered by element in the order of the structure's list, and are given only where an element's atoms differ by 0.05 e or more.", "A Bader charge is not an oxidation state: in a salt it's usually smaller, and in an alloy it also counts how the atoms share the space.", "Our own script averages the atoms' charges, and gives any maximum of the density on a bond between two like atoms of a non-metal or metalloid to those atoms.", "Electrons between the atoms, as in an electride, count as an atom's unless the density has a maximum there.", "The remaining notes are on the crystal's structure and ground state.", "r²SCAN puts the magnetic metals Cr, Fe and Co too low in energy beside many of their compounds, so one that has been made can seem unstable, most of all where that element is among its competing phases.", "A non-collinear magnetic order, of which none was calculated, may be lower.", "r²SCAN can give a metal moments that are too large, or that the real one lacks, and can choose the wrong order."], "caution": "The crystal's structure or ground state is in some doubt; see the notes after the results.", "structure": {"cell": {"a": 3.556, "c": 15.736}, "sites": [["Mn", "4e", 0, 0, 0.2473], ["Fe", "2a", 0, 0, 0], ["Fe", "8g", 0, 0.5, 0.1225], ["Al", "2b", 0, 0, 0.5]], "relaxed_in": "r²SCAN", "starting_structure": "a calculated one from the Alexandria database"}, "values": {"mean_charges_e": {"Mn": 0.17, "Fe": -0.34, "Al": 1.37}, "charges_of_unlike_sites_e": {"Fe1": -0.65, "Fe2": -0.27}, "mean_basin_volumes_Å3": {"Mn": 12.4, "Fe": 13.4, "Al": 7.7}}, "ground_state": {"method": "r²SCAN", "program": "our DFT code", "energy_above_hull_meV_per_atom": 59, "magnetic_order": "ferrimagnetic"}, "notes_on_the_results": {"notes": ["The remaining notes are on the crystal's structure and ground state.", "The crystal's relaxation moved far from the starting structure.", "In its magnetic order, a distortion shifts atoms by up to 0.05 Å, which is averaged out in the structure that is given."]}, "run_times": {"this_property": ["Our DFT code, r²SCAN single point with Bader charges (8 atoms, 864 k-points, spin-polarised): 2.3 min on 4 vCPUs (AMD EPYC)."]}}